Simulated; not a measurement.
{"material": "amorphous Hf₀.₅Sc₀.₅O₁.₅N₀.₁₇ on 4H-SiC", "family": "amorphous insulators on GaN and silicon carbide", "design": {"channel": "4H-SiC", "host": "Sc", "guest": "Hf", "share": 0.5, "nitrogen": 0.1}, "what": "band alignment of amorphous Hf₀.₅Sc₀.₅O₁.₅N₀.₁₇ on 4H-SiC(0001)", "method": "The line-up is the mean of 10 stacks in r²SCAN, and the insulator's edges are the median of 6 vibrating cells in dielectric-dependent PBE0. All were quenched with the learned potential PET-MAD. The channel's edges are HSE06's, with spin–orbit coupling. The code is our DFT code, but for the channel's lattice and spin–orbit shift and the permittivity, which are VASP's. The interfaces are abrupt, with no interlayer. A stack has a gap if r²SCAN gives it over 0.3 eV at its one k-point. The others are averaged in, and the barriers are unsound if they are the majority. The optical permittivity is from r²SCAN in VASP.", "check_against_measurements": {"summary": "Barriers for holes were compared with 18 photoemission values from three groups, mostly of simple oxides on GaN. A change of insulator within one group's values was 0.63 eV off, against 1.03 eV for predicting no change, but among the metal oxides alone it was hardly better than predicting no change. Barriers for electrons failed the same check (1.6 eV off, no better than no change), and oxynitrides, the interface's own dipole and the other properties are unchecked.", "properties": {"barrier for holes": {"bar": "missed, with an error in a change of 0.63 eV, where 0.5 was allowed and predicting no change gives 1.03", "least_change_taken_as_resolved": "0.65 eV"}}, "failed": {"barrier for electrons": "an error in a change of 1.63 eV, against a bar of 0.50 and 1.60 for predicting no change"}}, "known_limit": "Against 12 measured cases on GaN and SiC, ten of this method's conduction edges were within about 0.8 eV, as often high as low. MgO's was about 3 eV too low, and that of an oxide of Al and Ti 1.5 eV too high. So a change in the barrier for electrons between insulators was no better than predicting none.", "caveats": ["By our own rule, a cell is partly crystallised if its cations' strongest Bragg peak is over half a perfect crystal's. Glassy ones have 0.15 to 0.4 of it, and some lie between.", "The hybrid's gaps of these glasses can miss those of real films by about 2 eV either way. Silica's is 9.9 eV against a measured 8.9 (Afanas'ev and Stesmans, 2000), and MgO's barriers on GaN are 2.3 eV for holes and 0.1 for electrons, against a measured 1.2 and 2.8 (Supardan and colleagues, 2019)."], "against_photoemission": "This very pair wasn't compared. In the check's Al₂Hf₂O₇ on 4H-SiC, the insulator's conduction edge over the channel's valence edge is 0.24 eV below one group's measured value, and the barrier for holes is 1.01 eV above one group's measured value. In the check's HfO₂ on 4H-SiC, the insulator's conduction edge over the channel's valence edge is 0.23 eV above one group's measured value, and the barrier for holes is 0.57 eV above one group's measured value. Nitrogen moves the valence edge, and this design may miss by another amount.", "percent_of_stacks_with_a_gap": 100.0, "channel_gap_ev": 3.137, "values": {"electron_barrier_ev": 0.415, "hole_barrier_ev": 1.504, "insulator_gap_ev": 5.056, "density_g_cm3": 6.571, "optical_permittivity": 4.363}, "standard_errors_of_sampling": {"electron_barrier_ev": 0.141, "hole_barrier_ev": 0.096, "insulator_gap_ev": 0.139, "density_g_cm3": 0.075, "optical_permittivity": 0.053}, "partly_crystallised_but_counted_with_the_rest": {"stacks": "1 of 10", "cells_of_the_glass": "1 of 6"}, "definitions": "The barrier for holes is the channel's valence edge less the insulator's, and that for electrons is the insulator's conduction edge less the channel's. By our own rule, the glass's valence edge passes over one filled level for every 20 anions, which in oxides usually puts it 0.2 to 0.7 eV under the highest, and with nitrogen can put it further. Its conduction edge passes over up to as many empty levels that are spread over fewer than ten atoms.", "run_times": ["r²SCAN and HSE06 on the channel's crystal in our DFT code (8 atoms): 8 s on 16 vCPUs (Intel Xeon).", "melt, quench and vibrations of the glass with PET-MAD, 6 runs (101 atoms): 1,598 to 2,360 s each on 4 vCPUs (AMD EPYC).", "r²SCAN relaxation of the glass in our DFT code, 6 runs (101 atoms): 128 to 354 s each on 16 vCPUs (AMD EPYC, Intel Xeon).", "levels of the glass in our DFT code, once with HSE06 and twice with dielectric-dependent PBE0, 6 runs (101 atoms): 364 to 923 s each on 16 vCPUs (AMD EPYC, Intel Xeon).", "melt and quench of the insulator on the channel with PET-MAD, 10 runs (275 atoms): 713 to 1,452 s each on 16 vCPUs (AMD EPYC, Intel Xeon).", "r²SCAN relaxation of the stack in our DFT code, 10 runs (371 atoms): 245 to 715 s each on 16 vCPUs (Intel Xeon)."]}